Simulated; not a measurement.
{"material": "Co(0001) on BaSO₄(100) (baryte structure)", "family": "metal films on oxides and halides", "design": {"metal": "Co(0001)", "substrate": "BaSO4(100)"}, "interface": "Co(0001) on BaSO₄(100) (baryte structure)", "metal_structure": "hcp", "model": "A clean film on a clean face, at 0 K. It is strained to a common cell with at least six of its atoms to a layer, and never to a smaller one or a multiple of that, even where the two lattices match, so it usually meets the face at many different sites. The work of adhesion is the work to part them, or twice the metal's surface energy if that is less. The contact angle follows from it by the Young–Dupré equation.", "method": "r²SCAN+rVV10 with PAW at 450 eV, in the DFT code. The learned potential PET-MAD searched for the face's reconstruction and the film's placing, and DFT relaxed the lowest that it found, with the ceramic's lower half held and the film's outer layers rigid. There is no dipole correction. Each material's crystal and surface energy, and an insulator's band edges, were calculated once beforehand, and aren't among this design's timed runs.", "check_against_measurements": {"summary": "The work of adhesion was compared with published wetting, mostly read at second hand (Harding 1970, Ogino 1973, Li 1992, Gladkikh 2015, and others). Nearly all is of liquid drops, whose works were divided by 0.78, the median ratio of the liquids' measured tensions to the calculated surface energies. On 46 pairs, changes were 0.73 J/m² off, against 0.84 for predicting none, but changes of substrate alone were no better than predicting none, and Fe, Co and Ni on silica came out about 1 J/m² too low. So the least change is supported only for a change of metal. A single contact angle, fitted to all pairs, does better, at 0.60. Pairs that reacted in the laboratory were left out, though some are allowed here, such as Ti on MgO. The angle was not scored, and the height and the barrier are unchecked. Three pairs that were found later, on Y₂O₃ and BaTiO₃, were missed by 0.4 to 0.6 J/m², and leave those figures nearly as they are. Only 16 of the listed crystals were compared, so the rest are unchecked, as are films of Sb, Bi and compounds.", "properties": {"work of adhesion": {"bar": "missed, with an error in a change of 0.73 J/m² where at most 0.45 was allowed, and 73% of signs right where 80% were needed", "least_change_taken_as_resolved": "0.8 J/m²"}}, "failed": {"a work of adhesion's change between two substrates": "an error in a change of 0.68 J/m², against a bar of 0.45 and 0.60 for predicting no change"}}, "warnings": ["The pair was screened for reactions by a potential with no spin, which can miss this metal's."], "work_of_adhesion_J_per_m2": 0.56, "work_to_part_J_per_m2": 0.56, "work_to_part_before_sides_relax_J_per_m2": 0.69, "work_to_part_by_PET_MAD_J_per_m2": 0.61, "given_back_as_sides_relax_J_per_m2": {"film": 0.04, "ceramic": 0.09}, "contact_angle_degrees": 141, "metal_surface_energy_J_per_m2": 2.55, "ceramic_surface_energy_mean_of_both_faces_J_per_m2": 0.85, "first_layer_above_highest_ceramic_atom_angstrom": 2.06, "first_layer_to_nearest_ceramic_atom": {"Co–S": {"least_angstrom": 3.06, "mean_angstrom": 3.82, "film_atoms": 14, "film_atoms_near_the_least": 6, "near_means_within_angstrom": 0.35}, "Co–O": {"least_angstrom": 2.07, "mean_angstrom": 2.92, "film_atoms": 14, "film_atoms_near_the_least": 5, "near_means_within_angstrom": 0.35}, "Co–Ba": {"least_angstrom": 3.43, "mean_angstrom": 4.13, "film_atoms": 14, "film_atoms_near_the_least": 3, "near_means_within_angstrom": 0.35}}, "in_the_top_angstrom_of_a_cell_of_the_bare_face": "1 O", "area_angstrom2": 77.1, "film_principal_strains": [0.0498, -0.0031], "angle_as_laid_between_film_shortest_in_plane_bond_and_face_shortest_repeat_degrees": 23.7, "k_mesh": [3, 3, 1], "electron_barrier_with_HSE06_edges_eV": 3.19, "ceramic_HSE06_gap_on_its_mesh_eV": 8.26, "barrier_range_over_the_middle_atoms_eV": 0.28, "barrier_definition": "The bulk's HSE06 conduction edge, lined up on the electrostatic potential at the slab's middle atoms, less the slab's r²SCAN+rVV10 Fermi level. The range is the span of those atoms' line-ups. That span is between single sites of a thin, relaxed slab, and isn't the mean's error. In 173 test designs the innermost atoms alone moved the mean by at most about 0.25 eV.", "bulk_HSE06_and_r2SCAN_edges_seconds_on_16_CPUs": 94, "crystals": ["BaSO₄ is indexed in Pnma, with a = 8.848 Å, b = 5.408 Å, c = 7.126 Å, as DFT relaxed it. It started from the Crystallography Open Database's entry 8107510, which PET-MAD relaxed first."], "structure_relaxed_by_PET_MAD": {"cell_angstrom": [[5.408, 7.126, 0.0], [-5.408, 7.126, 0.0], [0.0, 0.0, 27.955]], "elements": ["S", "S", "O", "O", "O", "O", "O", "O", "Ba", "Ba", "O", "O", "O", "O", "Ba", "Ba", "O", "O", "O", "O", "O", "O", "S", "S", "S", "S", "O", "O", "O", "O", "O", "O", "Ba", "Ba", "O", "O", "O", "O", "Ba", "Ba", "O", "O", "O", "O", "O", "O", "S", "S", "Co", "Co", "Co", "Co", "Co", "Co", "Co", "Co", "Co", "Co", "Co", "Co", "Co", "Co", "Co", "Co", "Co", "Co", "Co", "Co", "Co", "Co", "Co", "Co", "Co", "Co", "Co", "Co", "Co", "Co", "Co", "Co", "Co", "Co", "Co", "Co", "Co", "Co", "Co", "Co", "Co", "Co", "Co", "Co", "Co", "Co", "Co", "Co", "Co", "Co", "Co", "Co", "Co", "Co", "Co", "Co"], "positions_angstrom": [[1.354, 5.876, 6.717], [-4.054, 5.876, 6.717], [0.164, 4.978, 6.866], [0.164, 12.103, 6.866], [2.543, 4.976, 6.866], [-2.865, 4.976, 6.866], [1.354, 6.646, 5.5], [-4.054, 6.646, 5.5], [1.353, 2.591, 7.662], [1.353, 9.717, 7.662], [1.355, 6.825, 7.903], [-4.053, 6.825, 7.903], [-1.352, 10.305, 8.774], [-1.352, 3.179, 8.774], [4.057, 5.976, 8.832], [-1.351, 5.976, 8.832], [1.352, 4.3, 9.707], [1.352, 11.425, 9.707], [-0.148, 8.458, 9.748], [-0.148, 1.333, 9.748], [-2.555, 8.458, 9.748], [2.852, 8.458, 9.748], [-1.352, 9.328, 9.893], [-1.352, 2.202, 9.893], [1.358, 4.817, 11.083], [1.352, 11.951, 11.08], [0.155, 5.663, 11.325], [0.142, 12.794, 11.308], [2.562, 5.666, 11.309], [-2.857, 5.681, 11.301], [-1.346, 9.999, 11.197], [-1.354, 2.875, 11.198], [-4.07, 8.149, 11.937], [1.358, 8.164, 11.91], [1.367, 3.747, 12.132], [1.359, 10.897, 12.141], [-1.438, 7.598, 12.603], [4.05, 7.679, 12.648], [-1.34, 11.535, 13.371], [-1.383, 4.506, 13.436], [3.585, 9.118, 14.534], [-2.59, 8.625, 14.465], [-0.866, 6.867, 14.759], [3.154, 6.714, 14.631], [-0.232, 9.112, 14.066], [0.07, 0.414, 14.559], [-1.287, 8.078, 13.986], [4.077, 7.774, 14.111], [-1.31, 4.562, 16.746], [-0.896, 7.041, 16.681], [-2.812, 8.736, 16.564], [-4.765, 10.26, 16.684], [1.377, 8.166, 16.764], [-0.469, 9.762, 16.671], [-2.474, 11.201, 16.706], [1.01, 5.528, 16.726], [1.784, 10.749, 16.686], [-0.125, 12.158, 16.715], [-2.127, 13.675, 16.625], [2.155, 13.13, 16.718], [0.273, 14.736, 16.589], [3.703, 9.256, 16.59], [0.158, 4.41, 18.58], [0.522, 6.964, 18.56], [-1.403, 8.49, 18.507], [-3.331, 9.978, 18.526], [2.879, 7.989, 18.522], [0.912, 9.519, 18.566], [-1.015, 11.018, 18.551], [-2.926, 12.585, 18.557], [3.233, 10.492, 18.549], [1.31, 12.067, 18.579], [-0.626, 13.614, 18.513], [-1.794, 5.968, 18.569], [-3.719, 7.515, 18.484], [-0.256, 16.107, 18.491], [-1.292, 4.581, 20.452], [-0.905, 7.126, 20.452], [-2.837, 8.653, 20.452], [-4.768, 10.18, 20.452], [1.412, 8.144, 20.452], [-0.519, 9.671, 20.452], [-2.45, 11.198, 20.452], [1.026, 5.599, 20.452], [1.799, 10.689, 20.452], [-0.133, 12.216, 20.452], [-2.064, 13.743, 20.452], [2.185, 13.234, 20.452], [0.254, 14.761, 20.452], [3.73, 9.162, 20.452], [0.125, 4.412, 22.455], [0.511, 6.956, 22.455], [-1.42, 8.483, 22.455], [-3.352, 10.01, 22.455], [2.829, 7.974, 22.455], [0.897, 9.501, 22.455], [-1.034, 11.028, 22.455], [-2.965, 12.555, 22.455], [3.215, 10.519, 22.455], [1.284, 12.046, 22.455], [-0.648, 13.573, 22.455], [-1.806, 5.938, 22.455], [-3.738, 7.465, 22.455], [-0.261, 16.118, 22.455]]}, "structure_relaxed_by_DFT": {"cell_angstrom": [[5.408, 7.126, 0.0], [-5.408, 7.126, 0.0], [0.0, 0.0, 27.955]], "elements": ["S", "S", "O", "O", "O", "O", "O", "O", "Ba", "Ba", "O", "O", "O", "O", "Ba", "Ba", "O", "O", "O", "O", "O", "O", "S", "S", "S", "S", "O", "O", "O", "O", "O", "O", "Ba", "Ba", "O", "O", "O", "O", "Ba", "Ba", "O", "O", "O", "O", "O", "O", "S", "S", "Co", "Co", "Co", "Co", "Co", "Co", "Co", "Co", "Co", "Co", "Co", "Co", "Co", "Co", "Co", "Co", "Co", "Co", "Co", "Co", "Co", "Co", "Co", "Co", "Co", "Co", "Co", "Co", "Co", "Co", "Co", "Co", "Co", "Co", "Co", "Co", "Co", "Co", "Co", "Co", "Co", "Co", "Co", "Co", "Co", "Co", "Co", "Co", "Co", "Co", "Co", "Co", "Co", "Co", "Co", "Co"], "positions_angstrom": [[1.354, 5.876, 6.717], [-4.054, 5.876, 6.717], [0.164, 4.978, 6.866], [0.164, 12.103, 6.866], [2.543, 4.976, 6.866], [-2.865, 4.976, 6.866], [1.354, 6.646, 5.5], [-4.054, 6.646, 5.5], [1.353, 2.591, 7.662], [1.353, 9.717, 7.662], [1.355, 6.825, 7.903], [-4.053, 6.825, 7.903], [-1.352, 10.305, 8.774], [-1.352, 3.179, 8.774], [4.057, 5.976, 8.832], [-1.351, 5.976, 8.832], [1.352, 4.3, 9.707], [1.352, 11.425, 9.707], [-0.148, 8.458, 9.748], [-0.148, 1.333, 9.748], [-2.555, 8.458, 9.748], [2.852, 8.458, 9.748], [-1.352, 9.328, 9.893], [-1.352, 2.202, 9.893], [1.362, 4.816, 11.085], [1.352, 11.943, 11.083], [0.167, 5.677, 11.295], [0.139, 12.774, 11.302], [2.575, 5.648, 11.292], [-2.86, 5.681, 11.278], [-1.355, 10.021, 11.176], [-1.355, 2.9, 11.174], [-4.055, 8.136, 11.994], [1.398, 8.147, 11.986], [1.347, 3.752, 12.128], [1.381, 10.883, 12.124], [-1.379, 7.582, 12.482], [4.074, 7.651, 12.486], [-1.356, 11.527, 13.43], [-1.372, 4.53, 13.39], [3.608, 9.14, 14.333], [-2.577, 8.682, 14.272], [-0.924, 6.892, 14.685], [3.116, 6.772, 14.485], [-0.211, 9.101, 13.971], [0.049, 0.401, 14.429], [-1.283, 8.081, 13.871], [4.076, 7.785, 13.956], [-1.32, 4.556, 16.824], [-0.916, 7.073, 16.743], [-2.842, 8.681, 16.668], [-4.762, 10.217, 16.754], [1.382, 8.149, 16.807], [-0.5, 9.703, 16.743], [-2.458, 11.188, 16.789], [1.012, 5.547, 16.792], [1.775, 10.714, 16.764], [-0.148, 12.198, 16.776], [-2.112, 13.719, 16.67], [2.162, 13.182, 16.783], [0.24, 14.74, 16.661], [3.697, 9.214, 16.667], [0.164, 4.432, 18.685], [0.533, 6.973, 18.665], [-1.397, 8.502, 18.606], [-3.32, 10.012, 18.646], [2.877, 7.997, 18.609], [0.926, 9.522, 18.663], [-0.996, 11.048, 18.668], [-2.914, 12.6, 18.651], [3.24, 10.514, 18.666], [1.318, 12.078, 18.676], [-0.614, 13.616, 18.61], [-1.776, 5.975, 18.671], [-3.716, 7.512, 18.606], [-0.242, 16.131, 18.59], [-1.344, 4.56, 20.668], [-0.958, 7.105, 20.668], [-2.89, 8.632, 20.668], [-4.821, 10.159, 20.668], [1.36, 8.123, 20.668], [-0.572, 9.65, 20.668], [-2.503, 11.177, 20.668], [0.973, 5.578, 20.668], [1.746, 10.668, 20.668], [-0.186, 12.195, 20.668], [-2.117, 13.722, 20.668], [2.132, 13.213, 20.668], [0.201, 14.74, 20.668], [3.677, 9.141, 20.668], [0.072, 4.391, 22.672], [0.458, 6.936, 22.672], [-1.473, 8.463, 22.672], [-3.404, 9.99, 22.672], [2.776, 7.954, 22.672], [0.844, 9.481, 22.672], [-1.087, 11.008, 22.672], [-3.018, 12.534, 22.672], [3.162, 10.499, 22.672], [1.231, 12.026, 22.672], [-0.701, 13.552, 22.672], [-1.859, 5.918, 22.672], [-3.791, 7.445, 22.672], [-0.314, 16.097, 22.672]]}, "run_times": ["search of a film's placings with PET-MAD (104 atoms): 281 s on 16 vCPUs (AMD EPYC).", "r²SCAN+rVV10 relaxation of a slab (104 atoms): 760 s on 60 vCPUs (AMD EPYC).", "r²SCAN+rVV10 relaxation of a slab, 4 runs (48 to 56 atoms): 54 to 893 s each on 16 vCPUs (AMD EPYC, Intel Xeon).", "r²SCAN+rVV10 levels of a slab (104 atoms): 118 s on 60 vCPUs (Intel Xeon)."]}